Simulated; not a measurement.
{"formula": "BaSe3", "space_group": "Pc", "property": "band gap under pressure", "method": {"name": "r²SCAN+rVV10, from cells of slightly less and more volume with the shape and atoms relaxed, at 0 K", "program": "dft", "known_error": "In our tests of r²SCAN on nine mostly stiff crystals without moments, the gap's dE/d ln V was on average 1.0 eV from the measured one and its dE/dP 7 meV per GPa, though a soft crystal's error per GPa can be many times that."}, "caution": "The crystal's structure or ground state is in some doubt; see the notes after the results.", "values": {"gap_slope_with_pressure_meV_per_GPa": -56.6, "gap_slope_with_log_volume_eV": 1.57, "least_direct_gap_slope_with_log_volume_eV": 1.42, "hydrostatic_bulk_modulus_GPa": 27.8}, "structure": {"cell": {"a": 5.429, "b": 7.577, "c": 7.882, "beta": 128.78}, "sites": [["Ba", "2a", 0, 0.2363, 0], ["Se", "2a", 0.0096, 0.2179, 0.5301], ["Se", "2a", 0.3996, 0.1053, 0.5078], ["Se", "2a", 0.6975, 0.4028, 0.2192]], "relaxed_in": "r²SCAN+rVV10", "starting_structure": "a calculated one from the Alexandria database"}, "ground_state": {"method": "r²SCAN+rVV10", "program": "dft", "energy_above_hull_meV_per_atom": 60, "band_gap_eV": 0.92, "magnetic_order": "none"}, "notes_on_the_results": {"notes": ["With 2% less and more volume (steps of 0.02 in ln V), and the shape and atoms relaxed, the pressure changes by +0.58 and −0.53 GPa, which is a bulk modulus of 27.8 GPa. Each 1% of volume changes a by 0.44%, b by 0.37% and c by 0.27%, and the angles too.", "The r²SCAN+rVV10 gap changes by −32 meV when squeezed and by +31 meV when stretched, so dE/d ln V is 1.57 eV and dE/dP is −56.6 meV per GPa.", "The least direct gap changes by −29 meV when squeezed and by +27 meV when stretched, so its dE/d ln V is 1.42 eV and its dE/dP is −51.0 meV per GPa.", "The remaining notes are on the crystal's structure and ground state.", "The crystal lies 60 meV per atom above another structure of this formula, a measured one (COD 7221478) in space group P-42_1m.", "At its size, the gap in r²SCAN+rVV10 is typically 20 to 40% too narrow, by our tests, and can be under half the real one."]}, "run_times": {"this_property": ["r²SCAN+rVV10 relaxation in a fixed cell, 9 runs (8 atoms, 160 k-points): from 14 s (3 steps) to 42 s (5 steps) on 16 vCPUs, summing to 4.0 min.", "r²SCAN+rVV10 single point with band energies, 2 runs (8 atoms, 90 k-points): 6 s (bands at 53 k-points) and 9 s (bands at 66 k-points) on 16 vCPUs (AMD EPYC).", "r²SCAN+rVV10 single point with band energies (8 atoms, 36 k-points, bands at 59 k-points): 31 s on 4 vCPUs (Intel Xeon).", "Together these used 69 vCPU-minutes."]}}